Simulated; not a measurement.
{"formula": "LaAuIn", "space_group": "Pnma", "property": "optical response and colour of a metal", "method": {"name": "r²SCAN", "program": "dft", "known_error": "In our tests on 21 metals, its reflectance near 633 nm missed the measured one by 4 percentage points in the median, but by 19 to 28 in copper, TiN and AuAl₂, and in an earlier test by 38 in VN."}, "notes": ["The spectrum is that of independent particles, without local fields or spin–orbit coupling. The free electrons' damping isn't calculated, but taken as 0.1 eV. The transitions between bands are smeared by 0.1 eV, and their lifetimes, which would smooth peaks and dips, are left out.", "A reflectance is a flat surface's at normal incidence, and the colour is that of its mirror reflection in daylight. They and ε are means over polarisations. The film is free-standing and has that mean ε, and the sunlight is AM1.5G. The sphere is far smaller than the wavelength, and a value for a range is a mean over photon energy. The dip is the lowest clear local minimum from 390 to 750 nm, and its place is only rough.", "r²SCAN puts the filled d bands of Au too high, so any transitions from them begin too low, in a true metal by some tenths of an eV. r²SCAN misplaces the f levels of La, so the transitions from or to them are unreliable.", "The lowest plasmon is taken as the first energy at which ε₁ rises through zero with an ε₂ under 2, or under 5 if that zero is sharp. The strongest peak of energy loss can lie far higher. Over 8 eV ε₁ often grazes zero, so the plasmon can be many eV wide, and another zero could have counted. Its energy hasn't been tested against measurement."], "values": {"unscreened_plasma_energy_of_free_electrons_eV": 3.02, "least_unscreened_plasma_energy_over_polarisations_eV": 2.91, "polarisation_of_plasmon_and_onset": "none, as they are those of the mean ε", "lowest_plasmon_eV": 11.73, "interband_onset_eV": null, "reflectance_percent": {"450 nm": 43, "550 nm": 55, "633 nm": 56, "650 nm": 55}, "permittivity_at_633_nm": {"ε1": -1.5, "ε2": 22}, "dip_in_reflectance": {"wavelength_nm": 740, "reflectance_percent": 51}, "interband_ε2": {"0.5 eV": 36, "0.75 eV": 41, "1 eV": 32, "1.25 eV": 26, "1.5 eV": 20, "2 eV": 21, "3 eV": 9.4, "5 eV": 7.1}, "plasmonic_quality_−ε1/ε2_at_633_nm": 0.07, "colour_CIELAB": {"L*": 79, "a*": -2, "b*": 10, "C*": 11}, "sunlight_absorbed_by_an_opaque_piece_percent": 45, "daylight_through_a_10_nm_film_percent": 27, "width_of_hyperbolic_range_eV": 0.0, "absorption_of_a_small_sphere_in_water_um2_per_um3": {"400 to 700 nm": 20, "700 to 1350 nm": 6.1}, "mean_interband_ε2_from_800_to_2500_nm": 31}, "structure": {"cell": {"a": 7.705, "b": 4.815, "c": 8.293}, "sites": [["La", "4c", 0.0116, 0.25, 0.2075], ["Au", "4c", 0.2873, 0.25, 0.9114], ["In", "4c", 0.1842, 0.25, 0.5826]], "relaxed_in": "r²SCAN", "starting_structure": "a calculated one from the Alexandria database"}, "ground_state": {"method": "r²SCAN", "program": "dft", "energy_above_hull_meV_per_atom": 33, "magnetic_order": "none"}, "notes_on_the_results": {"notes": ["The free electrons' plasma energy is 3.02 eV (2.9 along a, 3.2 along b and 3.0 along c). The mean ε₁ first rises through zero at 0.62 eV, but with an ε₂ of 39 that is too damped to count as a plasmon. The lowest zero that is sharp, or has little loss, is the plasmon at 11.73 eV.", "The mean ε₂ of the transitions between bands is already over 1 at 0.3 eV, the lowest energy that is looked at, so no onset is given. A clear window, in which it stays under 1 just above the plasmon, is looked for only where the plasmon lies under 5 eV.", "At 633 nm, by axis, ε is −2.3 + 20i along a, 0.14 + 19i along b and −2.4 + 27i along c. Depending on the polarisation, it reflects 56% along a, 52% along b and 60% along c, a contrast of 8 points.", "The absorption of a small sphere of it in water has no strong, clear peak between 0.5 and 5 eV, but rises to 69 μm² per μm³ by 5 eV. The sphere's plasmon needs ε₁ near −3.5 and a small ε₂.", "From 3.75 eV to 4.59 eV, ε₁ is negative for one polarisation and positive for another, and that is the widest of several such stretches. But to count as hyperbolic it has to be larger in size than ε₂ in both, and no such range is 0.05 eV wide. Within that stretch it comes nearest at 4.17 eV, where ε is 2.2 + 9.9i along a, −0.88 + 11i along b and −2.2 + 9.4i along c.", "The remaining notes are on the crystal's structure and ground state.", "The crystal lies 33 meV per atom above another structure of this formula, a measured one (COD 1510189) in space group P-62m."]}, "run_times": {"this_property": ["r²SCAN single point with independent-particle optics (12 atoms, 192 k-points, 96-point k-mesh for the optics, 221 bands, k·p interpolation between the k-points): 2.9 min on 4 vCPUs (AMD EPYC)."]}}